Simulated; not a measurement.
{"formula": "FeCl2", "space_group": "R-3m", "property": "relaxed structure and ground state", "method": {"name": "optB86b-vdW", "program": "VASP 6.6.1", "in_general": "The crystal is relaxed with density functional theory in VASP, a plane-wave PAW code, using optB86b-vdW, a nonlocal van der Waals functional, with spin. DFT starts from a learned potential's guess (PET-MAD or PET-OMat) where that lies near the starting structure, and from the starting structure too where the guess goes far. A few collinear magnetic orders are tried wherever a moment survives, and the relaxation keeps the starting symmetry unless such an order lowers it. All this is at 0 K, for perfectly ordered crystals, without zero-point energy, spin–orbit coupling or a Hubbard U. VASP gives the energies, forces and stresses, and our own optimiser moves the atoms and the cell, with the stress corrected for the finite cutoff.", "caveats": ["This functional's exchange is a GGA's, which makes a magnetic insulator's gap far too narrow, or closes it. In our test rev-vdW-DF2 gave NiCl₂ 1.0 eV, where HSE06 gave 4.2.", "The ground state's runs didn't search the filling of the open d or f shell, so a state of lower energy, perhaps with a gap, may have been missed."]}, "notes": ["This functional's exchange is a GGA's, which makes a magnetic insulator's gap far too narrow, or closes it. In our test rev-vdW-DF2 gave NiCl₂ 1.0 eV, where HSE06 gave 4.2."], "caution": "Some of these results are doubtful; see the notes after them.", "structure": {"cell": {"a": 3.469, "c": 17.58}, "sites": [["Fe", "3a", 0, 0, 0], ["Cl", "6c", 0, 0, 0.2532]], "relaxed_in": "optB86b-vdW", "starting_structure": "a calculated one from the Materials Project", "before_relaxation": {"space_group": "R-3m", "cell": {"a": 3.526, "c": 18.275}, "sites": [["Fe", "3a", 0, 0, 0], ["Cl", "6c", 0, 0, 0.2579]]}}, "values": {"volume_Å3_per_atom": 20.36, "density_g_per_cm3": 3.45, "band_gap_eV": 0.0, "magnetic_order": "antiferromagnetic", "net_spin_moment_μB_per_formula_unit": 0.0, "largest_atomic_spin_moment_μB": 3.46}, "notes_on_the_results": {"notes": ["Relaxed FeCl₂: space group R-3m, 3 atoms in the primitive cell, 20.36 Å³ per atom, 3.45 g/cm³", "Neighbours: Fe has 6 Cl at 2.45 Å [FeCl₆ octahedron]. Cl has 3 Fe at 2.45 Å. The shortest Fe–Fe distance is 3.47 Å.", "The strongest bonds, judged by their lengths, form layers, and the shortest contact between those is Cl–Cl at 3.64 Å.", "Elemental Fe couldn't be calculated in optB86b-vdW, so there is no formation energy.", "Magnetism: undecided, since the lowest states are too close to rank with confidence. One has a net moment of 4.0 μB per formula unit, and the results here are for another, which is antiferromagnetic, with no net moment. Spins are parallel out to 6.01 Å, and opposed in all of the Fe–Fe pairs at 6.19 Å and in none at 6.94 Å. The spins form alternating (001) layers, 5.9 Å apart. The moments within atomic spheres, whose radii are about 0.4 of each atom's shortest bond and so grow with it, are Fe ±3.46, Cl ±0.17 μB.", "This is the lowest state found from 14 collinear starts. On the structure relaxed from parallel spins, rougher runs with fewer k-points give the states these energies in meV per Fe, by the share of Fe–Fe pairs that are opposed: this order (none at 3.47 Å and all at 6.22 Å), −3.7; none at 3.47 Å and half at 6.22 Å, −1.8; parallel, 0; 1/3 at 3.47 Å and 5/6 at 6.22 Å, +52. With each relaxed and with the full k-points, this state lies 3.5 meV per Fe below parallel spins. The list leaves out further states, from +53 up.", "The Fe ions lie on a symmetry axis with their d level partly filled. Uniform strains that split it led to no clearly lower state, but no run started from a Jahn–Teller distortion that alternates from ion to ion. So optB86b-vdW could have missed a gap that needs such a distortion, or an order of the orbitals or charges.", "Band gap (optB86b-vdW): none, so it is a metal. The density of states at the Fermi level, averaged over about 0.1 eV, is 0.70 per eV per atom."]}, "run_times": {"this_calculation": ["VASP, optB86b-vdW single point, 20 runs (light settings): from 17 s (3 atoms, 256 k-points) to 3.8 min (6 atoms, 100 k-points, spin-polarised) on 16 vCPUs, summing to 26 min.", "The learned potential PET-OMat, finite-difference Hessian to precondition DFT's relaxation, 9 runs: from 7 s to 12 s (both of those: 3 atoms) on 4 vCPUs (Intel Xeon), summing to 83 s.", "VASP, optB86b-vdW relaxation, 9 runs: from 51 s (3 atoms, 392 k-points, 3 steps) to 25 min (12 atoms, 80 k-points, spin-polarised, 9 steps) on 16 vCPUs, summing to 75 min.", "VASP, optB86b-vdW single point with band energies (6 atoms, 1,024 k-points, bands at 111 k-points, spin-polarised): 3.4 min on 16 vCPUs (AMD EPYC).", "Together these used 28 vCPU-hours."]}}